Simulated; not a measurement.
{"formula": "KCd2Cl5", "space_group": "Cmcm", "property": "spin–orbit splittings at the band edges", "method": {"name": "r²SCAN with spin–orbit coupling", "program": "dft", "known_error": "In our tests on 11 semiconductors with no atom heavier than tellurium, r²SCAN's split-off energies were typically 5% under the measured ones (in Carrier and Wei, arXiv:cond-mat/0403409), while its gaps are usually too narrow, and its spin splittings have had only one test against measurement (Sakano et al., arXiv:1205.3005)."}, "notes": ["The bands, and so the gap, were made self-consistent with spin–orbit coupling, with no atom moved.", "The crystal has an inversion, which with time reversal keeps every level twofold, so no band's spins are split.", "Coordinates of k are in the reciprocal axes of the conventional cell.", "The remaining notes are on the crystal's structure and ground state.", "The gap of a halide in r²SCAN+rVV10 is typically 25 to 35% too narrow, by our tests."], "structure": {"cell": {"a": 5.37, "b": 11.877, "c": 12.895}, "sites": [["K", "4c", 0, 0.0113, 0.25], ["Cd", "8f", 0, 0.3517, 0.0588], ["Cl", "4c", 0, 0.2772, 0.25], ["Cl", "8f", 0, 0.1571, 0.5384], ["Cl", "8f", 0, 0.445, 0.624]], "relaxed_in": "r²SCAN+rVV10", "starting_structure": "a calculated one from the Alexandria database"}, "values": {"r²SCAN_gap_without_the_coupling_eV": 3.45, "r²SCAN_gap_with_the_coupling_eV": 3.45, "valence_top_at": "zone-boundary point k = (0, 1, 0)", "conduction_bottom_at": "Γ", "valence_spin_splitting_meV": 0, "valence_spin_splitting_coefficient_α_eV_Å": 0, "conduction_spin_splitting_meV": 0, "conduction_spin_splitting_coefficient_α_eV_Å": 0}, "ground_state": {"method": "r²SCAN+rVV10", "program": "dft", "energy_above_hull_meV_per_atom": 36, "magnetic_order": "none"}, "notes_on_the_results": {"notes": ["Without the coupling, neither edge is a threefold level that lies clear of the other bands, so no split-off energy is given."]}, "run_times": {"this_property": ["r²SCAN single point, 2 runs (16 atoms): 12 s (24 k-points) and 29 s (147 k-points) on 4 vCPUs (Intel Xeon).", "r²SCAN single point with band energies (16 atoms, 24 k-points, bands at 51 k-points): 10 s on 16 vCPUs (Intel Xeon).", "r²SCAN single point with band energies, 2 runs (16 atoms, 24 k-points): 20 s (bands at 6 k-points) and 29 s (bands at 21 k-points) on 4 vCPUs (Intel Xeon).", "r²SCAN+SOC single point with band energies (16 atoms, 24 k-points, with a search for the band edges over many further k-points): 26 s on 16 vCPUs (Intel Xeon).", "Together these used 16 vCPU-minutes."]}}